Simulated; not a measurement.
{"material": "Sc₃Si₅ on AlGaAs₂(110)", "family": "semiconductors under one contact", "design": {"semiconductor": "AlGaAs2", "face": "(110)", "contact": "Sc3Si5"}, "name": "Sc₃Si₅ on AlGaAs₂(110)", "semiconductor": "AlGaAs2", "semiconductor_face": "(110)", "contact": "Sc3Si5", "contact_structure": "AlB₂ type with ordered vacancies", "contact_space_group": "P-62m", "spin": "none, so any magnetic order is left out", "terminating_element": null, "segregated_element": null, "method": "Periodic cells of alternating semiconductor and contact, each with two interfaces and its own orientation of the contact, which takes the strain. The learned potential PET-MAD chose each cell's endings and arrangement. Our DFT code then relaxed all but the semiconductor's middle in r²SCAN (PAW, 480 eV). A barrier joins r²SCAN's Fermi level to the bulk's HSE06 band edges through the electrostatic potential in that middle, with spin–orbit coupling in the valence edge. It and the interface energy are means of the cell's two interfaces. The interface energy is against the bulk semiconductor and the strained contact, whose strain energy is the learned potential's, at the chemical potentials given, which are in the middle of any range that is left free, and against the pure element for any added atoms. That with no reservoir has each cell at the potentials that favour it least, of those that the two crystals allow with the difference between the two mixed elements held as given. A relaxation has settled once its forces are under 0.12 eV/Å and the next step promises under 0.03 eV, or once they are under 0.35 eV/Å and two steps have gained under 0.03 eV.", "check_against_measurements": {"summary": "The calculated electron barriers were compared with 84 published values, for cleanly laid metals and a few silicides on 16 semiconductors, and their difference between two semiconductors under one contact was 0.42 eV off (root mean square), or 0.38 eV without two partly finished cases. Diamond, SiC, GaN and ZnO were then set aside, as their barriers had been 0.6 to 1.2 eV off in separate checks of changing the contact, and on the other eleven it was 0.30 eV off, against 0.58 eV for predicting none, with barriers that were 0.16 eV too low on average, and nearly 0.4 eV on ZnS, ZnTe and CdTe. The difference between two contacts on one III–V crystal was worse than predicting none, and so was that between two nitrides or other such compounds on Si or Ge. On Ge, counting a later comparison, six of the seven contacts that were calculated under 0.35 eV measure 0.49 to 0.60. The ordered alloys, InAs, GaSb, AlSb, AlP, BP, BAs, BeTe, CdSe, the polar faces of CdS, compound contacts on any of these but Si and Ge, hole barriers, interface energies and the effect of changing the face are unchecked.", "properties": {"electron barrier": {"bar": "missed, with an error in a change of 0.42 eV, against a bar of 0.40 and 1.50 for predicting no change, once two partly finished cases are counted", "least_change_taken_as_resolved": "0.45 eV"}}, "failed": {"a barrier's change between two contacts on one III–V crystal": "an error in a change of 0.22 eV, against a bar of 0.40 and 0.17 for predicting no change", "a barrier's change between two nitrides or other such compounds on Si or Ge": "an error in a change of 0.36 eV, against a bar of 0.40 and 0.26 for predicting no change"}}, "notes": ["with one cell, the barrier is that of the arrangement found, and another search could give a different one", "arsenic's chemical potential is against its layers as r²SCAN relaxed them, which lie much further apart than in grey arsenic", "every interface is clean and at 0 K; the search lets the outer 3 to 4 Å of each crystal mix, which for a reactive metal can take up most or all of the contact, as that may be only 11 Å thick", "the search is short and can miss the lowest arrangement, and the barriers have no image lowering or band bending", "the k-mesh is shifted to leave out the zone's centre, so states at a band's very edge aren't sampled; a negative barrier means that the Fermi level lies in the band, and its size is rough", "VASP supplied the band edges' small steps from the k-mesh to the true extrema, and the spin–orbit shift", "the two mixed elements' chemical potentials differ as the energies of formation of AlAs and GaAs do, or as nearly as the contact allows", "AlGaAs₂ is an ordered crystal, which stands for the alloy with equal parts", "a parent compound's calculated gap is 0.2 to 0.4 eV too narrow, so this crystal's is probably narrower than the real alloy's"], "electron_barrier_eV": 0.77, "hole_barrier_eV": 0.97, "hse06_band_gap_eV": 1.74, "interface_energy_J_per_m2": 0.17, "interface_energy_with_no_reservoir_J_per_m2": 0.78, "values_are": "means over the cells", "cells_without_a_result": 0, "barrier_standard_error_eV": 0.14, "barrier_standard_error_is": "from the 0.14 eV by which such a contact's cells usually scatter", "chemical_potentials_against_the_elements_eV": {"Al": -0.79, "Ga": -0.45, "As": -0.45, "Sc": -0.86, "Si": -0.51}, "cells": [{"contact_face": "(11-20)", "contact_strains_percent": [3.9, 3.3], "area_angstrom2": 91.0, "formula": "Al28As62Ga32Sc31Si40", "electron_barrier_eV": 0.77, "hole_barrier_eV": 0.97, "interface_energy_J_per_m2": 0.17, "rough_electron_barriers_at_the_semiconductors_upper_and_lower_faces_from_the_field_in_its_middle_eV": [0.66, 0.88], "k_mesh": [4, 2, 1], "largest_force_eV_per_angstrom": 0.049, "relaxation_settled": true, "thickest_mixed_layer_angstrom": 1.1, "contact_atoms": 71, "contact_atoms_over_3.6_angstrom_from_the_semiconductors": 52, "structure_from_the_learned_potential": {"lattice_angstrom": [[8.029, 0.0, 0.0], [0.0, 11.333, 0.0], [3.993, 2.239, 44.993]], "species": ["Sc", "Sc", "Sc", "Sc", "Sc", "Sc", "Si", "Si", "Si", "Si", "Si", "Si", "Si", "Si", "Si", "Si", "Sc", "Sc", "Sc", "Sc", "Sc", "Sc", "As", "As", "As", "Ga", "Ga", "As", "As", "Ga", "Ga", "As", "Al", "Al", "As", "Al", "Al", "As", "As", "As", "As", "Ga", "As", "As", "Ga", "Ga", "Ga", "Al", "Al", "Al", "Al", "As", "As", "As", "As", "Ga", "As", "Ga", "As", "Ga", "As", "Ga", "As", "Al", "Al", "Al", "Al", "As", "As", "As", "As", "Ga", "As", "Ga", "As", "Ga", "As", "Ga", "As", "Al", "Al", "Al", "Al", "As", "As", "As", "As", "Ga", "As", "Ga", "As", "Ga", "As", "Ga", "As", "Al", "Al", "Al", "Al", "As", "As", "As", "As", "Ga", "As", "Ga", "As", "Ga", "As", "Ga", "As", "As", "As", "As", "As", "Al", "Al", "Al", "Al", "Ga", "Ga", "Ga", "As", "As", "Ga", "As", "As", "As", "Al", "Al", "As", "As", "As", "Al", "Al", "Ga", "As", "As", "Ga", "Ga", "Sc", "Ga", "As", "As", "As", "Sc", "Sc", "Sc", "Sc", "Sc", "Si", "Sc", "Si", "Si", "Si", "Si", "Si", "Si", "Si", "Si", "Si", "Sc", "Sc", "Sc", "Sc", "Sc", "Sc", "Si", "Si", "Si", "Si", "Si", "Si", "Si", "Si", "Si", "Si", "Sc", "Sc", "Sc", "Sc", "Sc", "Sc", "Si", "Si", "Si", "Si", "Si", "Si", "Si", "Si", "Si", "Si"], "cartesian_positions_angstrom": [[1.959, 6.392, -19.345], [6.085, 6.39, -19.343], [6.125, 10.118, -19.278], [1.923, 10.119, -19.279], [6.045, 2.755, -19.164], [1.998, 2.754, -19.164], [4.026, 0.805, -18.901], [8.039, 0.736, -18.588], [8.039, 8.087, -18.033], [4.023, 7.601, -17.936], [4.024, 4.863, -17.892], [8.04, 4.83, -17.87], [4.022, 10.119, -17.586], [4.022, 2.55, -17.154], [8.036, 2.568, -17.045], [8.037, 10.328, -16.736], [5.896, 0.689, -16.494], [2.146, 0.692, -16.495], [5.977, 8.498, -16.296], [2.069, 8.5, -16.292], [2.036, 4.229, -15.972], [6.014, 4.229, -15.971], [4.023, 10.052, -15.263], [6.05, 6.829, -14.23], [2.004, 6.829, -14.228], [0.008, 11.537, -14.219], [4.027, 5.329, -14.155], [6.088, 1.855, -14.082], [1.959, 1.854, -14.084], [8.042, 5.3, -14.142], [4.023, 0.561, -13.654], [0.006, 9.896, -12.297], [2.019, 8.416, -12.24], [6.022, 8.415, -12.241], [4.022, 9.93, -12.058], [6.053, 2.909, -11.872], [1.988, 2.909, -11.873], [4.021, 4.252, -11.941], [8.035, 4.294, -11.898], [6.021, 7.161, -10.093], [2.017, 7.161, -10.093], [8.033, 11.246, -10.129], [2.007, 1.339, -10.017], [6.032, 1.339, -10.017], [4.019, 5.724, -10.012], [4.019, 11.259, -9.979], [8.034, 5.753, -9.984], [2.003, 2.821, -8.034], [6.029, 2.821, -8.034], [6.031, 8.499, -8.035], [2.001, 8.499, -8.034], [8.031, 9.904, -8.056], [4.016, 4.246, -8.036], [8.031, 4.254, -8.03], [4.016, 9.878, -7.983], [8.029, 0.0, -6.022], [6.022, 7.089, -6.022], [8.029, 5.667, -6.022], [6.022, 1.422, -6.022], [4.015, 0.0, -6.022], [2.007, 7.089, -6.022], [4.015, 5.667, -6.022], [2.007, 1.422, -6.022], [6.022, 8.5, -4.015], [6.022, 2.833, -4.015], [2.007, 8.5, -4.015], [2.007, 2.833, -4.015], [8.029, 9.911, -4.015], [8.029, 4.245, -4.015], [4.015, 9.911, -4.015], [4.015, 4.245, -4.015], [8.029, 0.0, -2.007], [6.022, 7.089, -2.007], [8.029, 5.667, -2.007], [6.022, 1.422, -2.007], [4.015, 0.0, -2.007], [2.007, 7.089, -2.007], [4.015, 5.667, -2.007], [2.007, 1.422, -2.007], [6.022, 8.5, 0.0], [6.022, 2.833, 0.0], [2.007, 8.5, 0.0], [2.007, 2.833, 0.0], [8.029, 9.911, 0.0], [8.029, 4.245, 0.0], [4.015, 9.911, 0.0], [4.015, 4.245, 0.0], [8.029, 0.0, 2.007], [6.022, 7.089, 2.007], [8.029, 5.667, 2.007], [6.022, 1.422, 2.007], [4.015, 0.0, 2.007], [2.007, 7.089, 2.007], [4.015, 5.667, 2.007], [2.007, 1.422, 2.007], [6.022, 8.5, 4.015], [6.022, 2.833, 4.015], [2.007, 8.5, 4.015], [2.007, 2.833, 4.015], [8.029, 9.911, 4.015], [8.029, 4.245, 4.015], [4.015, 9.911, 4.015], [4.015, 4.245, 4.015], [8.029, 0.0, 6.022], [6.022, 7.089, 6.022], [8.029, 5.667, 6.022], [6.022, 1.422, 6.022], [4.015, 0.0, 6.022], [2.007, 7.089, 6.022], [4.015, 5.667, 6.022], [2.007, 1.422, 6.022], [4.011, 4.219, 7.993], [8.026, 9.906, 8.037], [4.012, 9.902, 8.047], [8.026, 4.247, 8.074], [1.998, 8.493, 8.014], [6.025, 8.492, 8.014], [1.996, 2.827, 8.035], [6.027, 2.827, 8.035], [4.01, 5.628, 9.973], [4.01, 11.382, 10.009], [-0.006, 11.349, 10.018], [2.004, 7.063, 10.016], [6.017, 7.062, 10.016], [-0.004, 5.633, 10.126], [1.989, 1.435, 10.075], [6.032, 1.437, 10.076], [4.006, 4.11, 11.919], [1.936, 8.608, 11.901], [6.082, 8.604, 11.904], [8.023, 10.042, 12.068], [4.009, 10.004, 12.092], [8.023, 4.219, 12.212], [1.966, 2.742, 12.162], [6.047, 2.744, 12.164], [4.007, 5.844, 13.574], [1.933, 7.179, 13.898], [6.084, 7.169, 13.901], [8.019, 11.206, 14.33], [0.0, 5.518, 14.365], [4.012, 8.721, 14.44], [4.002, 11.509, 14.372], [1.925, 1.527, 14.32], [6.081, 1.524, 14.32], [4.003, 4.416, 15.542], [1.992, 10.733, 16.45], [6.005, 10.738, 16.454], [2.111, 6.566, 16.536], [5.886, 6.557, 16.543], [2.012, 2.936, 16.69], [8.015, 8.628, 16.975], [5.995, 2.935, 16.692], [8.019, 4.781, 16.963], [4.005, 8.608, 17.093], [4.002, 1.274, 17.585], [8.017, 1.175, 17.367], [4.004, 4.546, 17.889], [8.012, 6.727, 18.433], [8.013, 10.452, 18.492], [3.997, 10.492, 18.519], [3.996, 6.789, 18.61], [1.959, 8.622, 19.455], [6.041, 8.622, 19.456], [1.996, 0.92, 19.565], [6.004, 0.919, 19.566], [1.925, 4.949, 19.601], [6.071, 4.951, 19.608], [8.018, 2.919, 19.058], [4.003, 2.944, 20.064], [8.018, 7.077, 20.815], [4.003, 7.28, 20.931], [8.018, 10.222, 20.824], [4.003, 10.055, 20.858], [8.016, 4.717, 21.52], [3.998, 4.875, 21.587], [8.016, 1.319, 21.403], [3.999, 1.061, 21.578], [5.984, 2.98, 22.537], [2.017, 2.979, 22.542], [6.033, 10.653, 22.702], [1.966, 10.653, 22.703], [6.023, 6.601, 22.724], [1.978, 6.601, 22.723], [8.018, 8.615, 23.111], [4.003, 8.612, 23.255], [8.017, 1.381, 23.84], [4.003, 1.6, 23.891], [8.018, 4.558, 23.894], [4.004, 4.405, 23.952], [8.014, 10.443, 24.726], [4.0, 10.561, 24.648], [8.013, 6.82, 24.741], [3.999, 6.738, 24.747]]}, "structure_relaxed_in_r2scan": {"lattice_angstrom": [[8.029, 0.0, 0.0], [0.0, 11.333, 0.0], [3.995, 2.244, 45.042]], "species": ["Sc", "Sc", "Sc", "Sc", "Sc", "Sc", "Si", "Si", "Si", "Si", "Si", "Si", "Si", "Si", "Si", "Si", "Sc", "Sc", "Sc", "Sc", "Sc", "Sc", "As", "As", "As", "Ga", "Ga", "As", "As", "Ga", "Ga", "As", "Al", "Al", "As", "Al", "Al", "As", "As", "As", "As", "Ga", "As", "As", "Ga", "Ga", "Ga", "Al", "Al", "Al", "Al", "As", "As", "As", "As", "Ga", "As", "Ga", "As", "Ga", "As", "Ga", "As", "Al", "Al", "Al", "Al", "As", "As", "As", "As", "Ga", "As", "Ga", "As", "Ga", "As", "Ga", "As", "Al", "Al", "Al", "Al", "As", "As", "As", "As", "Ga", "As", "Ga", "As", "Ga", "As", "Ga", "As", "Al", "Al", "Al", "Al", "As", "As", "As", "As", "Ga", "As", "Ga", "As", "Ga", "As", "Ga", "As", "As", "As", "As", "As", "Al", "Al", "Al", "Al", "Ga", "Ga", "Ga", "As", "As", "Ga", "As", "As", "As", "Al", "Al", "As", "As", "As", "Al", "Al", "Ga", "As", "As", "Ga", "Ga", "Sc", "Ga", "As", "As", "As", "Sc", "Sc", "Sc", "Sc", "Sc", "Si", "Sc", "Si", "Si", "Si", "Si", "Si", "Si", "Si", "Si", "Si", "Sc", "Sc", "Sc", "Sc", "Sc", "Sc", "Si", "Si", "Si", "Si", "Si", "Si", "Si", "Si", "Si", "Si", "Sc", "Sc", "Sc", "Sc", "Sc", "Sc", "Si", "Si", "Si", "Si", "Si", "Si", "Si", "Si", "Si", "Si"], "cartesian_positions_angstrom": [[1.936, 6.374, -19.41], [6.107, 6.375, -19.41], [6.154, 10.119, -19.298], [1.888, 10.119, -19.298], [6.06, 2.769, -19.157], [1.983, 2.769, -19.157], [4.021, 0.802, -18.822], [8.036, 0.715, -18.569], [8.036, 8.148, -18.093], [4.021, 7.327, -17.865], [4.021, 4.798, -17.946], [8.036, 4.725, -17.937], [4.021, 10.062, -17.639], [4.021, 2.535, -17.122], [8.036, 2.511, -17.031], [8.036, 10.291, -16.754], [5.873, 0.644, -16.518], [2.17, 0.644, -16.518], [5.954, 8.482, -16.362], [2.088, 8.482, -16.363], [2.006, 4.117, -15.932], [6.035, 4.117, -15.932], [4.021, 10.034, -15.295], [6.054, 6.87, -14.203], [1.986, 6.87, -14.203], [0.006, 11.546, -14.23], [4.02, 5.401, -14.196], [6.077, 1.837, -14.072], [1.963, 1.837, -14.072], [8.035, 5.342, -14.152], [4.02, 0.54, -13.662], [0.004, 9.934, -12.281], [2.008, 8.452, -12.233], [6.03, 8.451, -12.234], [4.019, 9.952, -12.053], [6.044, 2.918, -11.873], [1.994, 2.918, -11.874], [4.019, 4.279, -11.964], [8.034, 4.299, -11.905], [6.02, 7.172, -10.094], [2.015, 7.172, -10.094], [8.032, 11.267, -10.129], [2.007, 1.359, -10.006], [6.028, 1.359, -10.006], [4.018, 5.736, -10.025], [4.018, 11.279, -9.979], [8.032, 5.764, -9.995], [2.002, 2.838, -8.03], [6.03, 2.838, -8.03], [6.032, 8.507, -8.038], [2.001, 8.507, -8.038], [8.031, 9.918, -8.053], [4.016, 4.264, -8.04], [8.031, 4.273, -8.029], [4.016, 9.891, -7.983], [8.029, 0.0, -6.022], [6.022, 7.089, -6.022], [8.029, 5.667, -6.022], [6.022, 1.422, -6.022], [4.015, 0.0, -6.022], [2.007, 7.089, -6.022], [4.015, 5.667, -6.022], [2.007, 1.422, -6.022], [6.022, 8.5, -4.015], [6.022, 2.833, -4.015], [2.007, 8.5, -4.015], [2.007, 2.833, -4.015], [8.029, 9.911, -4.015], [8.029, 4.245, -4.015], [4.015, 9.911, -4.015], [4.015, 4.245, -4.015], [8.029, 0.0, -2.007], [6.022, 7.089, -2.007], [8.029, 5.667, -2.007], [6.022, 1.422, -2.007], [4.015, 0.0, -2.007], [2.007, 7.089, -2.007], [4.015, 5.667, -2.007], [2.007, 1.422, -2.007], [6.022, 8.5, 0.0], [6.022, 2.833, 0.0], [2.007, 8.5, 0.0], [2.007, 2.833, 0.0], [8.029, 9.911, 0.0], [8.029, 4.245, 0.0], [4.015, 9.911, 0.0], [4.015, 4.245, 0.0], [8.029, 0.0, 2.007], [6.022, 7.089, 2.007], [8.029, 5.667, 2.007], [6.022, 1.422, 2.007], [4.015, 0.0, 2.007], [2.007, 7.089, 2.007], [4.015, 5.667, 2.007], [2.007, 1.422, 2.007], [6.022, 8.5, 4.015], [6.022, 2.833, 4.015], [2.007, 8.5, 4.015], [2.007, 2.833, 4.015], [8.029, 9.911, 4.015], [8.029, 4.245, 4.015], [4.015, 9.911, 4.015], [4.015, 4.245, 4.015], [8.029, 0.0, 6.022], [6.022, 7.089, 6.022], [8.029, 5.667, 6.022], [6.022, 1.422, 6.022], [4.015, 0.0, 6.022], [2.007, 7.089, 6.022], [4.015, 5.667, 6.022], [2.007, 1.422, 6.022], [4.012, 4.232, 7.987], [8.027, 9.925, 8.029], [4.012, 9.923, 8.046], [8.027, 4.266, 8.068], [1.998, 8.505, 8.016], [6.026, 8.505, 8.017], [1.993, 2.841, 8.034], [6.031, 2.842, 8.033], [4.01, 5.647, 9.966], [4.01, 11.418, 10.002], [-0.005, 11.363, 10.019], [2.003, 7.073, 10.009], [6.017, 7.072, 10.009], [-0.005, 5.646, 10.13], [1.983, 1.46, 10.069], [6.037, 1.461, 10.069], [4.008, 4.147, 11.91], [1.96, 8.623, 11.892], [6.056, 8.622, 11.893], [8.023, 10.038, 12.054], [4.008, 10.044, 12.066], [8.023, 4.266, 12.221], [1.962, 2.783, 12.16], [6.054, 2.783, 12.161], [4.006, 5.868, 13.577], [1.944, 7.209, 13.88], [6.07, 7.208, 13.882], [8.019, 11.199, 14.312], [-0.007, 5.59, 14.389], [4.006, 8.725, 14.417], [4.004, 11.544, 14.394], [1.915, 1.526, 14.284], [6.094, 1.526, 14.284], [4.003, 4.459, 15.548], [2.004, 10.707, 16.472], [6.002, 10.707, 16.473], [2.111, 6.525, 16.553], [5.894, 6.524, 16.554], [2.038, 2.924, 16.681], [8.018, 8.59, 17.021], [5.967, 2.923, 16.681], [8.017, 4.718, 17.137], [4.003, 8.583, 17.101], [4.003, 1.213, 17.527], [8.017, 1.152, 17.377], [4.003, 4.47, 17.935], [8.017, 6.705, 18.468], [8.017, 10.44, 18.502], [4.002, 10.463, 18.545], [4.002, 6.731, 18.609], [1.959, 8.589, 19.454], [6.045, 8.589, 19.454], [1.989, 0.903, 19.588], [6.014, 0.903, 19.588], [1.924, 4.961, 19.645], [6.08, 4.961, 19.646], [8.017, 2.931, 19.01], [4.002, 2.969, 20.151], [8.017, 7.039, 20.865], [4.002, 7.23, 20.938], [8.016, 10.257, 20.834], [4.001, 10.021, 20.879], [8.016, 4.685, 21.545], [4.002, 4.873, 21.644], [8.016, 1.32, 21.428], [4.002, 1.023, 21.576], [5.982, 2.951, 22.544], [2.021, 2.951, 22.543], [6.042, 10.684, 22.738], [1.961, 10.684, 22.737], [6.022, 6.543, 22.765], [1.981, 6.543, 22.765], [8.016, 8.607, 23.223], [4.001, 8.593, 23.242], [8.016, 1.39, 23.874], [4.001, 1.547, 23.876], [8.016, 4.497, 23.939], [4.001, 4.344, 24.001], [8.016, 10.461, 24.843], [4.001, 10.538, 24.633], [8.016, 6.764, 24.76], [4.001, 6.705, 24.746]]}}], "notes_on_the_results": {"notes": ["the search could add or remove atoms at the chemical potentials given, as if from a reservoir, and the interface energy includes what that gained; had the two crystals been their only source, with pure elements left over or the alloy's proportions shifted, the same cells would give 0.78 J/m², or less if those elements reacted in turn"]}, "run_times": ["structure search with the learned potential PET-MAD, 3 runs (193 to 234 atoms): 686 to 1,145 s each on 16 vCPUs (AMD EPYC, Intel Xeon).", "r²SCAN relaxation in our DFT code (193 atoms): 426 s on 16 vCPUs (Intel Xeon).", "r²SCAN single point in our DFT code (193 atoms): 238 s on 60 vCPUs (AMD EPYC)."]}